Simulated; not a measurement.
{"formula": "La2Ni4AuAs3", "space_group": "P-4m2", "property": "relaxed structure and formation energy", "method": {"name": "r²SCAN", "program": "dft", "known_error": "On compounds other than oxides and halides in our tests, it missed measured formation enthalpies by 0.06 eV per atom and volumes by 1.6% on average. Its competing phases and elements may have used any of our builds. Put on one zero, their energies agreed within 0.13 meV per atom in nine of ten, but about one magnetic run in fifty ended in another state."}, "notes": ["A learned potential took the relaxation's first steps, and DFT finished it. No distortion of lower symmetry was looked for, except any that an order of spins or orbitals brings, so the crystal may be unstable against one.", "The values with spin–orbit coupling rest on a further run, with no atom moved. All the others leave it out.", "The hull is built from a list of measured and predicted phases of these elements, in the same method. Most of those were relaxed by a learned potential and then loosely by DFT, which in a few left the potential's cell as it was.", "In our tests the cohesive energies of 22 transition metals missed by 0.4 eV per atom on average, and a compound carries its elements' errors in proportion.", "The states at the Fermi level are averaged over about 0.1 eV.", "A label such as Ni1 counts that element's sites, in the structure's order.", "The formation energy is relative to double hcp La, ferromagnetic fcc Ni, fcc Au and black As (not its usual form).", "Our list of phases has no other structure of this formula, so none was compared."], "structure": {"cell": {"a": 4.253, "c": 9.603}, "sites": [["La", "2g", 0, 0.5, 0.2409], ["Ni", "1a", 0, 0, 0], ["Ni", "1b", 0.5, 0.5, 0], ["Ni", "2g", 0, 0.5, 0.6302], ["Au", "1c", 0.5, 0.5, 0.5], ["As", "1d", 0, 0, 0.5], ["As", "2g", 0, 0.5, 0.8748]], "relaxed_in": "r²SCAN", "before_relaxation": {"source": "a calculated one from the Alexandria database", "space_group": "P-4m2", "cell": {"a": 4.264, "c": 9.728}, "sites": [["La", "2g", 0, 0.5, 0.2415], ["Ni", "1a", 0, 0, 0], ["Ni", "1b", 0.5, 0.5, 0], ["Ni", "2g", 0, 0.5, 0.6337], ["Au", "1c", 0.5, 0.5, 0.5], ["As", "1d", 0, 0, 0.5], ["As", "2g", 0, 0.5, 0.875]]}}, "values": {"formation_energy_eV_per_atom": -0.8, "energy_above_hull_meV_per_atom": 52, "cohesive_energy_eV_per_atom": 4.65, "band_gap_eV": 0.0, "states_at_fermi_level_per_eV_per_atom": 0.48, "unenhanced_sommerfeld_coefficient_mJ_per_K2_per_mol_of_atoms": 1.13, "density_g_per_cm3": 8.93, "volume_Å3_per_atom": 17.37, "magnetic_order": "none", "formation_energy_with_spin_orbit_eV_per_atom": -0.804, "band_gap_with_spin_orbit_eV": 0.0, "states_at_fermi_level_with_spin_orbit_per_eV_per_atom": 0.48, "dimensions_of_bonding": 3, "is_polar": false, "nearest_neighbours_Å": {"Ni–As": 2.35, "Ni–Au": 2.47, "La–Ni": 3.14}, "neighbours": {"La": "8 Ni (4 at 3.14 and 4 at 3.25 Å), 6 As (4 at 3.21 and 2 at 3.27 Å) and 2 Au at 3.27 Å [1 more As at 3.52 Å]", "Ni1 and Ni2": "4 As at 2.44 Å, 4 Ni at 3.01 Å and 4 La at 3.14 Å [NiAs₄ tetrahedron, angles 104 to 121°]", "Ni3": "3 As (1 at 2.35 and 2 at 2.47 Å), 2 Au at 2.47 Å and 4 La at 3.25 Å", "Au": "4 Ni at 2.47 Å, 4 As at 3.01 Å and 4 La at 3.27 Å", "As1": "4 Ni at 2.47 Å, 4 Au at 3.01 Å and 4 La at 3.27 Å", "As2": "5 Ni (1 at 2.35 and 4 at 2.44 Å) and 4 La at 3.21 Å"}, "lowest_mixture_of_other_formulas": [{"formula": "LaNi5As3", "space_group": "Cmcm", "share_of_atoms": 0.574, "formation_energy_eV_per_atom": -0.63, "structure_is_by_analogy": true}, {"formula": "LaAs", "space_group": "Fm-3m", "share_of_atoms": 0.218, "formation_energy_eV_per_atom": -1.838, "structure_is_from": "the Materials Project"}, {"formula": "La14Au51", "space_group": "P-6", "share_of_atoms": 0.128, "formation_energy_eV_per_atom": -0.712, "structure_is_from": "the Materials Project"}, {"formula": "Ni", "share_of_atoms": 0.081}], "energy_above_that_mixture_meV_per_atom": 52}, "notes_on_the_results": {"notes": ["Through its 6 As, La shares faces with 2 La, edges with 2 La, 9 Ni and 2 Au, and corners with 8 La (La–As–La 125 to 139°), 10 Ni and 4 Au. Through their 4 As, Ni1 and Ni2 each share edges with 4 La and 4 Ni, and corners with 8 La and 8 Ni (Ni–As–Ni 119 to 121°). Through its 3 As, Ni3 shares edges with 5 La and 2 Au, and corners with 2 La, 10 Ni (Ni–As–Ni 105 to 119°) and 4 Au. Through its 4 As, Au shares edges with 4 La, 4 Ni and 4 Au, and corners with 8 La, 8 Ni and 4 Au (Au–As–Au 180°).", "The LaNi₅As₃ in the mixture lies 20 meV per atom below a measured form, which is in space group Pnma (COD 7222508).", "No lower state came from starting with parallel or opposed spins."]}, "run_times": {"relaxation_and_ground_state": ["The learned potential PET-OMat, first guess at the structure, which DFT may not use (10 atoms): 10 s on 4 vCPUs (Intel Xeon).", "r²SCAN single point, 13 runs: from 13 s (10 atoms, 256 k-points, light settings) to 59 s (20 atoms, 98 k-points, spin-polarised, light settings) on 4 vCPUs (AMD EPYC), summing to 5.7 min.", "r²SCAN single point (20 atoms, 128 k-points, spin-polarised, light settings): 38 s on 16 vCPUs (AMD EPYC).", "r²SCAN relaxation (10 atoms, 256 k-points, 6 steps): 10 s on 16 vCPUs (AMD EPYC).", "r²SCAN single point with band energies (10 atoms, 256 k-points, bands at 144 k-points): 16 s on 16 vCPUs (AMD EPYC).", "r²SCAN single point with density of states (10 atoms, 147 k-points, 1,176-point k-mesh for the density of states): 28 s on 4 vCPUs (AMD EPYC).", "r²SCAN+SOC single point with density of states (10 atoms, 147 k-points, 1,176-point k-mesh for the density of states): 36 s on 16 vCPUs (AMD EPYC).", "Together these used 52 vCPU-minutes."]}}